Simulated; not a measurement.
{"formula": "LiYUSe4", "space_group": "Imma", "property": "refractive index and optical absorption", "method": {"name": "r²SCAN+rVV10 by independent particles, moved to HSE06's gap, without excitons, local fields, phonons or spin–orbit coupling", "program": "dft", "known_error": "In our test on PbTe, whose gap spin–orbit coupling nearly closes, this method falsely made it a solar cell of 28% efficiency."}, "notes": ["Spin–orbit coupling, which is left out, splits a partly filled f shell, and may change the gap and this spectrum markedly.", "The onsets share the error of HSE06's gap. We have no test on such magnets, and in our tests on four magnetic dioxides of actinides HSE06 missed the measured gap by 0.3 eV on average.", "The remaining notes are on the crystal's structure and ground state.", "A partly filled 5f shell has several states in r²SCAN, and a calculation can end in one that is up to 0.1 eV per atom above the lowest, with another gap and another ranking of the magnetic orders.", "The ground state's moments on uranium are the spins alone, without the orbital moments that spin–orbit coupling brings. The real moments on uranium, and their order, may be quite different, or they may vanish.", "r²SCAN puts the filled 5f levels of uranium too high and the empty ones too low, so the real gap may be much wider than r²SCAN's.", "The ground state's band edges weren't searched for again with spin–orbit coupling, so its gap with that may be too wide. The ground state's two gaps alone don't show whether spin–orbit coupling has inverted the bands.", "With spin–orbit coupling a gap in r²SCAN+rVV10 is usually too narrow, unless the bands are inverted, so it needn't be nearer the real one than the gap without.", "r²SCAN+rVV10 can choose the wrong magnetic order, or give one to a crystal that really has none."], "caution": "Some of these results are doubtful; see the notes after them.", "structure": {"cell": {"a": 8.144, "b": 8.416, "c": 11.551}, "sites": [["Li", "4e", 0, 0.25, 0.6335], ["Y", "4c", 0.25, 0.25, 0.25], ["U", "4a", 0, 0, 0], ["Se", "8h", 0, 0.0128, 0.244], ["Se", "8i", 0.2378, 0.25, 0.0026]], "relaxed_in": "r²SCAN+rVV10", "starting_structure": "a calculated one from the Alexandria database"}, "values": {"refractive_index_at_long_wavelengths": 2.32, "electronic_permittivity": 5.37, "refractive_index_at_589_nm": 2.49, "refractive_index_at_589_nm_by_polarisation": {"along a": 2.4, "along b": 2.61, "along c": 2.46}, "birefringence_at_long_wavelengths": 0.115, "birefringence_at_589_nm": 0.229, "abbe_number": null, "onset_of_direct_absorption_at_1_per_μm_eV": 2.32, "onset_above_band_gap_eV": 0.1, "onset_of_direct_absorption_at_10_per_μm_eV": 2.58, "direct_absorption_at_589_nm_per_μm": 0, "efficiency_of_an_ideal_solar_cell_0.5_μm_thick_by_direct_absorption_percent": 14.2}, "ground_state": {"method": "r²SCAN+rVV10", "program": "dft", "energy_above_hull_meV_per_atom": 33, "magnetic_order": "antiferromagnetic"}, "notes_on_the_results": {"notes": ["Spin–orbit coupling takes much of r²SCAN+rVV10's gap, so this spectrum, which lacks it, may be far from the real one.", "Every transition is moved up by 1.61 eV, which makes the least direct gap 2.30 eV, as in HSE06. The band gap in HSE06 is 2.22 eV, and without phonons nothing is absorbed between the two.", "The transition across r²SCAN+rVV10's least direct gap is forbidden or nearly so: its Kane energy 2|p|²/m is under 0.01 eV. The first transition at that point whose mean Kane energy is 1 eV or more lies 2.56 eV higher.", "Some polarisation reaches 1 per μm at 2.31 eV, and at 2.66 eV all of them do, a spread of 0.36 eV. By axis, it is first reached at 2.34 eV along a, 2.32 eV along b and 2.33 eV along c.", "Up to 9 eV, the mean ε₂, smoothed by 0.1 eV, has peaks of 1.5 at 2.7 eV, 6.3 at 5.3 eV and 8.9 at 8.2 eV.", "The mean index rises by 0.3767 from 656 to 486 nm, for an Abbe number of 4.0, which doesn't count, since the crystal absorbs at or near those wavelengths.", "Sunlight (AM1.5G) offers 10.2 mA/cm² above the band gap of 2.22 eV, of which a film 500 nm thick on a mirror, with no reflection at its front, absorbs 8.0 by direct transitions. With only the radiative loss of a perfect absorber with that gap, a film's efficiency would be 14.2%. That is as uncertain as the absorption near the edge.", "The shift exceeds the gap that it corrects, so the strength of the absorption near the edge is uncertain. Where that absorption is strong, the index is uncertain too, even at long wavelengths. In a magnet one shift for all transitions is crude, and those within an ion's own shell, which colour many such crystals, are missing. With uranium, spin–orbit coupling could lower the edge by anything from almost nothing to about 1.2 eV, and no value from this spectrum is corrected for that. If p, d or f levels of uranium form a band edge, spin–orbit coupling mixes them, which can brighten a weak or forbidden transition, though not one that parity forbids, and can shrink the spread between polarisations. r²SCAN+rVV10 misplaces the f levels of uranium, so the transitions from or to them are unreliable.", "The order of its spins splits polarisations that the given structure makes alike, so the spread of the onsets is unsure, and the birefringence may owe something to that order."]}, "run_times": {"this_property": ["HSE06 single point with band energies, 2 runs (28 atoms, 15 k-points, bands at 5 k-points, spin-polarised): 67 to 87 min each on 32 vCPUs (Intel Xeon).", "PBEsol+U single point, 2 runs (28 atoms, 3 k-points, spin-polarised): 17 s to 8.5 min each on 4 vCPUs (Intel Xeon).", "PBEsol+U search for the lowest filling of the orbitals (28 atoms, 3 k-points, spin-polarised, light settings): 6.8 min on 4 vCPUs (Intel Xeon).", "r²SCAN+rVV10 single point with independent-particle optics, with its SCF unconverged, 4 runs (28 atoms, 108 k-points, spin-polarised): from 12 min (1 k-point for the optics, 111 empty bands) to 36 min (208 empty bands) on 16 vCPUs (Intel Xeon), summing to 1.7 h.", "r²SCAN+rVV10 single point with independent-particle optics, 2 runs (28 atoms, 108 k-points, spin-polarised): 54 min (1 k-point for the optics, 111 empty bands) and 3.6 h (208 empty bands, k·p interpolation between the k-points) on 32 vCPUs (Intel Xeon).", "Together these used 254 vCPU-hours."]}}